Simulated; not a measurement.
{"formula": "Mn2ZrF8", "space_group": "I-4", "property": "relaxed structure and formation energy", "method": {"name": "r²SCAN+U (U = 1.7 eV on Mn)", "program": "dft", "known_error": "On oxides and halides with a U in our tests, it missed measured formation enthalpies by 0.03 eV per atom and volumes by 1% on average. Its competing phases and elements may have used any of our builds. Put on one zero, their energies agreed within 0.13 meV per atom in nine of ten, but about one magnetic run in fifty ended in another state."}, "notes": ["The hull is built from a list of measured and predicted phases of these elements, in the same method. Most of those were relaxed by a learned potential and then loosely by DFT, which in a few left the potential's cell as it was.", "The energies of the metals with a U, and of O₂, F₂ and Cl₂, each have a shift that is fitted to measured formation enthalpies.", "In our tests on fluorides of Cr and Co, the method favoured the metal's higher valence by about 0.2 eV per metal atom, which bears on the energy above the hull.", "A label such as F1 counts that element's sites, in the structure's order.", "The formation energy is relative to Mn's fitted energy, ω-Zr (not its usual form) and F₂'s fitted energy.", "Our list of phases has no other structure of this formula, so none was compared.", "Its gap is called direct or indirect in the zone of the magnetic cell, which is twice as large as the crystal's primitive cell and folds its bands.", "In our tests on five chlorides and bromides, the gap in r²SCAN with a U was up to 1.5 eV too narrow. We have tested no fluoride, whose gap may be several eV too narrow.", "r²SCAN+U can choose the wrong magnetic order, or give one to a crystal that really has none."], "values": {"formation_energy_eV_per_atom": -3.47, "energy_above_hull_meV_per_atom": 0, "band_gap_eV": 4.66, "gap_is_direct": true, "least_direct_gap_eV": 4.66, "density_g_per_cm3": 4.32, "volume_Å3_per_atom": 12.33, "magnetic_order": "antiferromagnetic", "kind_of_order_is_decided_in_this_method": true, "net_moment_μB_per_formula_unit": 0.0, "dimensions_of_bonding": 3, "is_polar": false, "nearest_neighbours_Å": {"Zr–F": 2.02, "Mn–F": 2.06}, "neighbours": {"Mn": "6 F (2 at 2.06, 2 at 2.13 and 2 at 2.22 Å) [MnF₆ octahedron, angles 76 to 105°]", "Zr": "8 F (4 at 2.02 and 4 at 2.25 Å) [ZrF₈ triangular dodecahedron]", "F1": "2 Mn at 2.13 and 2.22 Å and 1 Zr at 2.25 Å", "F2": "1 Zr at 2.02 Å and 1 Mn at 2.06 Å (Zr–F–Mn 161°)"}, "shortest_distances_of_other_pairs_Å": {"Mn–Zr": 3.51, "Mn–Mn": 3.85}, "lowest_mixture_of_other_formulas": [{"formula": "MnZrF6", "space_group": "C2/m", "share_of_atoms": 0.727, "formation_energy_eV_per_atom": -3.658, "structure_is_from": "our own calculations"}, {"formula": "MnF2", "space_group": "P4_2/mnm", "share_of_atoms": 0.273, "formation_energy_eV_per_atom": -2.953, "structure_is_from": "the Materials Project"}], "energy_above_that_mixture_meV_per_atom": -4}, "structure": {"cell": {"a": 4.996, "c": 10.87}, "sites": [["Mn", "4e", 0, 0, 0.3229], ["Zr", "2a", 0, 0, 0], ["F", "8g", 0.182, 0.189, 0.1682], ["F", "8g", 0.2241, 0.7627, 0.5612]], "relaxed_in": "r²SCAN+U (U = 1.7 eV on Mn)", "before_relaxation": {"source": "a calculated one from the Open Quantum Materials Database", "space_group": "I-4", "cell": {"a": 4.878, "c": 10.722}, "sites": [["Mn", "4e", 0, 0, 0.3228], ["Zr", "2a", 0, 0, 0], ["F", "8g", 0.1604, 0.214, 0.1689], ["F", "8g", 0.1786, 0.726, 0.562]]}}, "notes_on_the_results": {"notes": ["DFT reaches this structure both by itself and after a learned potential has taken the relaxation's first steps. No distortion of lower symmetry was looked for, except any that an order of spins or orbitals brings, so the crystal may be unstable against one.", "The crystal's structure is within 0.1 Å of space group I-42m.", "Through its 6 F, Mn shares an edge with 1 Zr, and corners with 4 Mn (Mn–F–Mn 125°) and 4 Zr. Through its 8 F, Zr shares edges with 2 Mn, and corners with 8 Mn.", "Occupations of the d shells' natural orbitals, out of 1 for each spin, with U = 1.7 eV on Mn: Mn, majority 1.00 × 3, 0.99 × 2 and minority 0.07, 0.06, 0.03, 0.02 × 2."]}, "run_times": {"relaxation_and_ground_state": ["The learned potential PET-OMat, first guess at the structure, which DFT may not use (11 atoms): 11 s on 4 vCPUs (AMD EPYC).", "r²SCAN+U single point, 7 runs (spin-polarised): from 10 s (11 atoms, 75 k-points) to 35 s (22 atoms, 64 k-points, light settings) on 4 vCPUs (AMD EPYC), summing to 2.0 min.", "r²SCAN+U single point, 2 runs (22 atoms, 64 k-points, spin-polarised, light settings): 12 to 13 s each on 16 vCPUs (AMD EPYC).", "r²SCAN+U relaxation, 4 runs (spin-polarised): from 14 s (11 atoms, 288 k-points, 2 steps) to 28 s (22 atoms, 75 k-points, 8 steps) on 16 vCPUs (AMD EPYC), summing to 76 s.", "r²SCAN+U relaxation (11 atoms, 4×4×4 k-mesh, spin-polarised, 6 steps): 26 s on 4 vCPUs (AMD EPYC).", "r²SCAN+U single point with band energies, 2 runs (22 atoms, 144 k-points, spin-polarised): 27 s (bands at 58 k-points) and 34 s (bands at 24 k-points) on 16 vCPUs (AMD EPYC).", "Together these used 54 vCPU-minutes."]}}